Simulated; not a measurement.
{"what": "the Si 2p and O 1s XPS lines at a defect", "defect": "a vacancy of O", "place": "2.7 Å into the amorphous SiO₂ from interface 1, Si₃N₄ under SiO₂", "stack": "SiO₂ on Si₃N₄", "series": ["XPS lines: the O vacancy in a stack of SiO₂ on Si₃N₄, by its depth at interface 1, Si₃N₄ under SiO₂"], "model": "The clean cell has 264 atoms and is 11.3 × 11.3 Å in the plane. It repeats 14 Å of amorphous Si₃N₄ and 12 Å of amorphous SiO₂, with no vacuum. The two glasses are one small, fully bonded network, of about 2.8 g/cm³ in the nitride and 2.3 in the oxide. 7% of the nitride's atoms are H, which its band edges and permittivity leave out. The cell is one of 48 networks that were annealed by switching bonds under a model of springs, with 11 H atoms on chosen sorts of site. The learned potential PET-MAD relaxed the lowest, and r²SCAN chose among eight for a low energy, a clean gap and a usual density. The cell was aged until 47 anneals and pushes with PET-MAD proposed nothing that r²SCAN put 0.01 eV lower. r²SCAN then relaxed its atoms and its period. A real interface has many local structures, and this is only one.", "method": "XPS binding energies by ΔSCF in VASP 6.6.1, with plane waves to 420 eV and PAW potentials, in the screened hybrid HSE06, the meta-GGA r²SCAN and the GGA PBEsol, each self-consistent. A binding energy is the total energy with one core electron taken from one atom, less the ground state's, with the atoms held. The valence electrons relax about the hole. The hole is spherical and has no spin, and the other core electrons are frozen, so there are no multiplets, spin–orbit splittings, satellites or widths. The structures were relaxed beforehand in our DFT code's HSE06. The runs have the one k-point (¼, ¼, ¼). The electron leaves the cell, and the hole's periodic images are removed by this study's own solution of Komsa and Pasquarello's model, with the layers' calculated optical permittivities. That leaves a lone hole at its nearest interface, with the thick layer on each side going on for ever, and with any layer of under 8.5 Å between them as it is. No layer has free carriers. The defect has the lowest form that a search found near its site, from starts that were built by rule or proposed by learned potentials. It's named as it was built, and its bonds show what it became. Only a few of the added and near atoms have a hole. Most near ones were picked for a bond to an added atom or for the largest change of their potential in our DFT code, so they aren't typical. Each charge has the spin that a search for lower electronic states found in our DFT code, and keeps it with the hole. Of the charges that stayed at the defect, those given are up to three that HSE06 has lowest as the Fermi level crosses the gap of amorphous Si₃N₄, with the one at its top, and the neutral one of a bare O vacancy. None under −4 was tried, and those over +4 only for some impurities and added protons. The defect's own images are removed by that model too, with static permittivities, and its cell is lined up with the clean stack at the far atoms. The PAW files are H, N, O and Si_GW. VASP's warning from BRMIX comes once, as a charged cell's run starts from neutral atoms' densities, and is harmless there. Where mixing didn't settle, a run went on by direct minimisation, and any error from FEXCP is that first try's.", "known_errors": "Against measurements, this study's HSE06 values (r²SCAN's at metals) were off on average by 0.32 eV (28.4%) in 55 shifts of atoms at interfaces or defects (with the right sign in 50 of the 51 of 0.3 eV or more), 0.33 eV (12.1%) in 16 shifts between layers (with the right sign in 16 of the 16 of 0.3 eV or more) and 0.42 eV (42% of a typical shift of 1 eV) in 38 lines counted from another element's or from a metal's Fermi level. Our marks are 25% with nine right signs in ten for each of the first two groups, and 0.5 eV for the third. By those, the first misses. Without GeO₂'s values, whose miss led us to change Ge's PAW file, the first group was 0.29 eV (26.6%) off, and the first misses. 49 more measured values have no calculated one. A measured peak's assignment to a bonding is itself often inferred, and some were measured on another shell, as Ga's and Ge's 3d. Of the shifts in the first two groups, Si's 36 were 0.20 eV (10.8%) off; O's 12 were 0.50 eV (32.1%) off. As a test of the frozen core, HSE06's shifts between gas molecules were set against all-electron ΔSCF in PySCF: Si 2p was, on average over 5 shifts, 0.26 eV (12%) too large; O 1s was, on average over 15 shifts, 0.02 eV (1%) off. In r²SCAN, a cell of twice the area moved six shifts in three clean stacks by up to 0.04 eV (4% of a shift of 1 eV), and a 4 × 4 mesh of k-points by up to 0.01. A shift between two layers includes this model's interface dipole. Its error can only be judged from the band offsets, which have the functional's own error too. In our DFT code's HSE06 its barrier for holes from amorphous Si₃N₄ into amorphous SiO₂, as a mean over its interfaces, is 0.28 eV (11%) under one laboratory's measurement. Over this study's defects the size checks average 0.02, 0.03 and 0.07 eV at charges 0, ±1 and ±2 (about 9, 3 and 6% of the initial-state changes), though far-reaching forms have none. At ±3 and ±4, where few have one, the correction for the defect's images averages 0.4 eV (25%). No higher charge has one, so those are the least sure. ", "notes": ["An unpaired electron splits the lines of the atoms that it lies on, and the values are of the mean.", "No value is given where a run didn't converge or gave no result. That is so in HSE06 and PBEsol for Si155 in charge +2.", "No value is given where the hole pulls an empty level under the filled ones, and draws electrons into it, which sudden photoemission need not do. That is so in r²SCAN for Si155 in charge +2.", "A hole and its periodic images can pull an empty level under the filled ones, and the lowest state then has electrons in that level, which sudden photoemission need not put there. Where that happened or was likely, or the run didn't settle, the value is instead that of the state which direct minimisation reaches from the ground state's orbitals, with no empty bands, of which VASP warns. That is so in r²SCAN and PBEsol for Si181 in charge +2."], "conventions": "A shift is positive where the binding energy is higher, and counts from a layer's mean line in the clean stack: Si 2p from that of the amorphous Si₃N₄ and O 1s from that of the amorphous SiO₂. A mean line is that of the layer's regular inner atoms, with their mean initial state and the mean screening of up to three of them. A shift's initial-state part is that of the core's Kohn–Sham level in the ground state, and its final-state part is the rest, which comes from how the hole is screened. Each binding energy is calculated as a difference from the same line in a gas, and put on an absolute scale by the measured Si 2p at 107.3 eV in SiH₄ (as given in Ozaki, arXiv:1607.05544, 2016) and O 1s at 539.9 eV in H₂O (as given in Huang, J. Chem. Theory Comput., 20, 7990, 2024). A shift uses no measured value. The valence edge of amorphous Si₃N₄ is its bulk's, at the layer's middle in the clean stack, in each functional's own bands, and a crystal's includes spin–orbit coupling. Its distance from this cell's last filled level is our DFT code's, with r²SCAN's for PBEsol. A measurement from the Fermi level is higher by that level's height over the edge. An IAO charge is an atom's charge in our DFT code's intrinsic atomic orbitals, in HSE06, without the hole. Atoms keep their numbers in the clean stack. A depth counts from the plane that divides two layers, which an interface's own atoms can lie on either side of. Both interfaces are Si₃N₄ under SiO₂. Added atoms follow the last. A change is an atom's binding energy with the defect, less its own in the clean stack. Places in Å count from the defect's centre, with z across the layers. A size check is what a cell of twice the area, relaxed again, would add to a line's initial-state part, going by the potential at that atom in our DFT code's HSE06. The values don't include it.", "mean_lines_of_the_clean_stack": [{"line": "Si 2p", "layer": "amorphous Si₃N₄", "inner_atoms": 32, "of_which_a_hole_counts_in_the_mean": 3, "shift_eV": "the zero", "Si 2p binding energy from the valence edge of amorphous Si₃N₄, eV": {"HSE06": 100.42, "r²SCAN": 100.98, "PBEsol": 101.09}, "standard_deviation_of_their_initial_state_shifts_in_PBEsol_eV": 0.3, "slope_of_the_layer's_initial_state_shifts_along_z_in_PBEsol_eV_per_nm": 0.0, "part of the line that is screening by the other layers, in the continuum model, eV": 0.04}, {"line": "Si 2p", "layer": "amorphous SiO₂", "inner_atoms": 17, "of_which_a_hole_counts_in_the_mean": 3, "shift_eV": {"HSE06": 1.57, "r²SCAN": 1.61, "PBEsol": 1.51}, "Si 2p binding energy from the valence edge of amorphous Si₃N₄, eV": {"HSE06": 101.99, "r²SCAN": 102.59, "PBEsol": 102.6}, "standard_deviation_of_their_initial_state_shifts_in_PBEsol_eV": 0.21, "slope_of_the_layer's_initial_state_shifts_along_z_in_PBEsol_eV_per_nm": 0.02, "part of the line that is screening by the other layers, in the continuum model, eV": -0.1}, {"line": "O 1s", "layer": "amorphous SiO₂", "inner_atoms": 36, "of_which_a_hole_counts_in_the_mean": 3, "shift_eV": "the zero", "O 1s binding energy from the valence edge of amorphous Si₃N₄, eV": {"HSE06": 530.97, "r²SCAN": 531.64, "PBEsol": 531.89}, "standard_deviation_of_their_initial_state_shifts_in_PBEsol_eV": 0.14, "slope_of_the_layer's_initial_state_shifts_along_z_in_PBEsol_eV_per_nm": 0.02, "part of the line that is screening by the other layers, in the continuum model, eV": -0.1}], "the_same_atoms_in_the_clean_stack": [{"atom": "Si155", "place": "3.6 Å into the amorphous SiO₂ from interface 1", "bonds_angstrom": {"O257": 1.601, "O232": 1.603, "O214": 1.616, "O190": 1.647}, "iao_charge": 1.85, "Si 2p shift, eV": {"HSE06": 1.59, "r²SCAN": 1.63, "PBEsol": 1.52}, "parts_of_PBEsol's_shift_eV": {"initial_state": 0.53, "final_state": 0.99}}, {"atom": "Si181", "place": "1.7 Å into the amorphous SiO₂ from interface 1", "bonds_angstrom": {"O235": 1.631, "O248": 1.637, "O194": 1.648, "O190": 1.655}, "iao_charge": 1.83, "Si 2p shift, eV": {"HSE06": 1.89, "r²SCAN": 1.91, "PBEsol": 1.78}, "parts_of_PBEsol's_shift_eV": {"initial_state": 0.94, "final_state": 0.84}}, {"atom": "O262", "place": "0.9 Å into the amorphous SiO₂ from interface 1", "bonds_angstrom": {"Si102": 1.594, "Si122": 1.619}, "bond_angles_degrees": [132], "iao_charge": -0.92, "O 1s shift, eV": {"HSE06": -0.37, "r²SCAN": -0.39, "PBEsol": -0.39}, "parts_of_PBEsol's_shift_eV": {"initial_state": -0.11, "final_state": -0.28}}], "with_the_defect": [{"charge": "+2", "net_spin_moment_mu_B": 0, "Fermi levels at which our DFT code's HSE06 has it lowest of the charges that stayed at the defect, in eV over the valence edge of amorphous Si₃N₄ where that layer comes nearest, in a gap of 4.44 eV": [0.0, 0.81], "place": "2.7 Å into the amorphous SiO₂ from interface 1", "new_bonds_angstrom": {"Si181–O262": 1.75}, "atoms_with_a_hole": [{"atom": "Si155", "which": "2.5 Å from the defect's centre", "place": "4.2 Å into the amorphous SiO₂ from interface 1", "bonds_angstrom": {"O257": 1.53, "O214": 1.541, "O232": 1.546}, "bond_angles_degrees": [115, 121, 123], "iao_charge": 1.94, "size_check_eV": 0.05}, {"atom": "Si181", "which": "2.6 Å from the defect's centre", "place": "1.2 Å into the amorphous SiO₂ from interface 1", "bonds_angstrom": {"O248": 1.578, "O194": 1.603, "O235": 1.648, "O262": 1.745}, "iao_charge": 1.85, "Si 2p shift, eV": {"HSE06": 3.84, "r²SCAN": 3.84, "PBEsol": 3.61}, "parts_of_PBEsol's_shift_eV": {"initial_state": 2.83, "final_state": 0.78}, "change_eV": {"HSE06": 1.95, "r²SCAN": 1.93, "PBEsol": 1.83}, "parts_of_PBEsol's_change_eV": {"initial_state": 1.9, "final_state": -0.07}, "size_check_eV": 0.02}, {"atom": "O262", "which": "4.0 Å from the defect's centre", "place": "0.4 Å into the amorphous SiO₂ from interface 1", "bonds_angstrom": {"Si102": 1.693, "Si122": 1.732, "Si181": 1.745}, "bond_angles_degrees": [91, 130, 139], "iao_charge": -0.87, "O 1s shift, eV": {"HSE06": 2.94, "r²SCAN": 2.88, "PBEsol": 2.73}, "parts_of_PBEsol's_shift_eV": {"initial_state": 3.13, "final_state": -0.4}, "change_eV": {"HSE06": 3.31, "r²SCAN": 3.27, "PBEsol": 3.12}, "parts_of_PBEsol's_change_eV": {"initial_state": 3.24, "final_state": -0.12}, "size_check_eV": 0.07}], "near_atoms_angstrom": {"O235": [-0.48, -1.1, -1.81], "O232": [-1.75, -1.11, 0.79], "Si155": [-2.05, 0.25, 1.47], "Si181": [0.86, -2.0, -1.47], "O194": [0.99, -2.79, -0.09], "O257": [-1.29, 0.7, 2.72], "O248": [2.12, -1.27, -2.09], "O214": [-3.13, 1.1, 0.77], "O229": [-0.79, 2.68, -2.0], "Si138": [-2.43, -2.55, 0.34], "Si122": [-1.42, -2.31, -2.4], "O193": [0.74, -2.9, 2.4], "O246": [-2.45, -2.68, -1.26], "Si100": [0.23, -3.68, 1.1], "O212": [1.36, 3.53, -0.76], "O264": [0.71, 1.07, -3.67], "O200": [-1.38, -3.59, 0.92], "O262": [0.02, -3.28, -2.3]}, "PBEsol's initial-state changes of the near atoms' lines, with no hole, eV": {"O235 1s": 1.97, "O232 1s": 2.98, "Si155 2p": 2.68, "Si181 2p": 1.9, "O194 1s": 1.87, "O257 1s": 2.74, "O248 1s": 1.67, "O214 1s": 2.66, "O229 1s": 1.06, "Si138 2p": 2.01, "Si122 2p": 2.18, "O193 1s": 1.26, "O246 1s": 1.79, "Si100 2p": 1.23, "O212 1s": 0.83, "O264 1s": 1.01, "O200 1s": 1.6}}, {"charge": "0", "net_spin_moment_mu_B": 0, "Fermi levels at which our DFT code's HSE06 has it lowest of the charges that stayed at the defect, in eV over the valence edge of amorphous Si₃N₄ where that layer comes nearest, in a gap of 4.44 eV": [1.11, 3.75], "place": "2.7 Å into the amorphous SiO₂ from interface 1", "new_bonds_angstrom": {"Si155–Si181": 2.63}, "atoms_with_a_hole": [{"atom": "Si155", "which": "1.5 Å from the defect's centre", "place": "3.4 Å into the amorphous SiO₂ from interface 1", "bonds_angstrom": {"O232": 1.613, "O257": 1.619, "O214": 1.63, "Si181": 2.634}, "iao_charge": 1.4, "Si 2p shift, eV": {"HSE06": 0.78, "r²SCAN": 0.77, "PBEsol": 0.76}, "parts_of_PBEsol's_shift_eV": {"initial_state": 0.46, "final_state": 0.3}, "change_eV": {"HSE06": -0.81, "r²SCAN": -0.86, "PBEsol": -0.76}, "parts_of_PBEsol's_change_eV": {"initial_state": -0.07, "final_state": -0.69}, "size_check_eV": -0.02}, {"atom": "Si181", "which": "1.4 Å from the defect's centre", "place": "1.8 Å into the amorphous SiO₂ from interface 1", "bonds_angstrom": {"O235": 1.648, "O194": 1.657, "O248": 1.671, "Si155": 2.634}, "iao_charge": 1.38, "Si 2p shift, eV": {"HSE06": 1.18, "r²SCAN": 1.14, "PBEsol": 1.1}, "parts_of_PBEsol's_shift_eV": {"initial_state": 0.89, "final_state": 0.21}, "change_eV": {"HSE06": -0.71, "r²SCAN": -0.77, "PBEsol": -0.68}, "parts_of_PBEsol's_change_eV": {"initial_state": -0.05, "final_state": -0.63}, "size_check_eV": -0.01}, {"atom": "O262", "which": "4.1 Å from the defect's centre", "place": "0.7 Å into the amorphous SiO₂ from interface 1", "bonds_angstrom": {"Si102": 1.586, "Si122": 1.61}, "bond_angles_degrees": [134], "iao_charge": -0.93, "O 1s shift, eV": {"HSE06": -0.4, "r²SCAN": -0.4, "PBEsol": -0.4}, "parts_of_PBEsol's_shift_eV": {"initial_state": -0.14, "final_state": -0.26}, "change_eV": {"HSE06": -0.02, "r²SCAN": -0.01, "PBEsol": -0.01}, "parts_of_PBEsol's_change_eV": {"initial_state": -0.04, "final_state": 0.03}, "size_check_eV": -0.03}], "near_atoms_angstrom": {"Si181": [0.48, -0.91, -0.89], "Si155": [-1.24, 0.24, 0.74], "O235": [-0.71, -1.09, -2.02], "O194": [0.66, -2.32, -0.03], "O257": [-0.92, 0.39, 2.32], "O232": [-2.29, -0.97, 0.59], "O248": [1.85, -0.67, -1.81], "O214": [-2.22, 1.49, 0.38], "O229": [-0.68, 2.58, -1.95], "Si100": [0.08, -3.4, 1.08], "Si138": [-2.65, -2.49, 0.29], "Si122": [-1.43, -2.5, -2.32], "O212": [1.52, 3.33, -0.62], "O193": [0.74, -2.8, 2.43], "O200": [-1.53, -3.37, 1.05], "Si135": [0.01, 3.74, -1.02], "O264": [0.69, 1.06, -3.67], "O262": [-0.29, -3.58, -2.0]}, "PBEsol's initial-state changes of the near atoms' lines, with no hole, eV": {"Si181 2p": -0.05, "Si155 2p": -0.07, "O235 1s": 0.1, "O194 1s": 0.02, "O257 1s": 0.07, "O232 1s": 0.02, "O248 1s": 0.03, "O214 1s": -0.05, "O229 1s": 0.09, "Si100 2p": -0.04, "Si138 2p": -0.04, "Si122 2p": 0.0, "O212 1s": 0.08, "O193 1s": 0.02, "O200 1s": 0.03, "Si135 2p": 0.08, "O264 1s": 0.05}}, {"charge": "−1", "net_spin_moment_mu_B": 1, "hirshfeld_spins_in_dft's_HSE06": {"Si155": 0.31, "Si181": 0.4}, "Fermi levels at which our DFT code's HSE06 has it lowest of the charges that stayed at the defect, in eV over the valence edge of amorphous Si₃N₄ where that layer comes nearest, in a gap of 4.44 eV": [3.76, 4.44], "place": "2.7 Å into the amorphous SiO₂ from interface 1", "atoms_with_a_hole": [{"atom": "Si155", "which": "1.7 Å from the defect's centre", "place": "3.7 Å into the amorphous SiO₂ from interface 1", "bonds_angstrom": {"O257": 1.664, "O214": 1.665, "O232": 1.666}, "bond_angles_degrees": [98, 99, 100], "iao_charge": 1.12, "Si 2p shift, eV": {"HSE06": -1.93, "r²SCAN": -1.86, "PBEsol": -1.66}, "parts_of_PBEsol's_shift_eV": {"initial_state": -1.6, "final_state": -0.06}, "change_eV": {"HSE06": -3.52, "r²SCAN": -3.49, "PBEsol": -3.18}, "parts_of_PBEsol's_change_eV": {"initial_state": -2.13, "final_state": -1.05}, "size_check_eV": -0.01}, {"atom": "Si181", "which": "1.7 Å from the defect's centre", "place": "1.7 Å into the amorphous SiO₂ from interface 1", "bonds_angstrom": {"O235": 1.7, "O248": 1.701, "O194": 1.735}, "bond_angles_degrees": [95, 102, 110], "iao_charge": 1.11, "Si 2p shift, eV": {"HSE06": -1.49, "r²SCAN": -1.44, "PBEsol": -1.28}, "parts_of_PBEsol's_shift_eV": {"initial_state": -1.14, "final_state": -0.14}, "change_eV": {"HSE06": -3.37, "r²SCAN": -3.35, "PBEsol": -3.06}, "parts_of_PBEsol's_change_eV": {"initial_state": -2.08, "final_state": -0.98}, "size_check_eV": 0.01}, {"atom": "O262", "which": "4.3 Å from the defect's centre", "place": "0.9 Å into the amorphous SiO₂ from interface 1", "bonds_angstrom": {"Si102": 1.588, "Si122": 1.626}, "bond_angles_degrees": [132], "iao_charge": -0.92, "O 1s shift, eV": {"HSE06": -1.16, "r²SCAN": -1.16, "PBEsol": -1.14}, "parts_of_PBEsol's_shift_eV": {"initial_state": -0.8, "final_state": -0.34}, "change_eV": {"HSE06": -0.79, "r²SCAN": -0.78, "PBEsol": -0.75}, "parts_of_PBEsol's_change_eV": {"initial_state": -0.7, "final_state": -0.05}, "size_check_eV": -0.03}], "near_atoms_angstrom": {"Si155": [-1.38, 0.29, 0.97], "Si181": [0.92, -1.07, -0.97], "O235": [-0.2, -1.31, -2.22], "O194": [1.0, -2.65, -0.26], "O232": [-2.38, -1.01, 1.22], "O214": [-2.53, 1.36, 0.43], "O257": [-1.2, 0.8, 2.54], "O248": [2.25, -0.84, -2.0], "O229": [-0.7, 2.5, -1.96], "Si138": [-2.57, -2.34, 0.37], "O246": [-2.51, -2.12, -1.23], "Si122": [-1.34, -2.43, -2.28], "Si100": [0.19, -3.5, 0.88], "O212": [1.5, 3.27, -0.65], "O193": [0.72, -2.83, 2.26], "O200": [-1.41, -3.39, 0.79], "Si135": [-0.02, 3.64, -1.0], "O262": [-0.64, -3.83, -1.83]}, "PBEsol's initial-state changes of the near atoms' lines, with no hole, eV": {"Si155 2p": -2.13, "Si181 2p": -2.08, "O235 1s": -1.18, "O194 1s": -1.3, "O232 1s": -1.28, "O214 1s": -1.38, "O257 1s": -1.28, "O248 1s": -1.44, "O229 1s": -0.5, "Si138 2p": -0.92, "O246 1s": -0.8, "Si122 2p": -0.74, "Si100 2p": -1.05, "O212 1s": -0.52, "O193 1s": -0.82, "O200 1s": -0.89, "Si135 2p": -0.49}}], "agreement_of_the_functionals_on_the_changes": {"margin": 0.1, "all methods": {"on_each_atom's_sign": {"agree": 7, "disagree": 0, "too_close_to_tell": 1}, "on_each_pair's_order": {"agree": 25, "disagree": 0, "too_close_to_tell": 3}}, "r²SCAN against HSE06": {"on_each_atom's_sign": {"agree": 7, "disagree": 0, "too_close_to_tell": 1}, "on_each_pair's_order": {"agree": 25, "disagree": 0, "too_close_to_tell": 3}, "mean_difference": -0.0125, "mean_absolute_difference_as_percent_of_the_mean_size": 1.7, "mean_absolute_difference_in_changes_between_atoms_as_percent_of_their_mean_size": 1.5}, "PBEsol against HSE06": {"on_each_atom's_sign": {"agree": 7, "disagree": 0, "too_close_to_tell": 1}, "on_each_pair's_order": {"agree": 25, "disagree": 0, "too_close_to_tell": 3}, "mean_difference": 0.0588, "mean_absolute_difference_as_percent_of_the_mean_size": 7.5, "mean_absolute_difference_in_changes_between_atoms_as_percent_of_their_mean_size": 7.8}}, "median minutes for one hole on 32 CPUs, with each functional starting from the last one's orbitals": {"PBEsol": 3.5, "r²SCAN": 4.0, "HSE06": 16.7}, "run_times": ["single points of the ground state in VASP, in PBEsol, then r²SCAN, then HSE06, 4 runs (263 to 264 atoms): 1,912 to 4,928 s each on 32 vCPUs (AMD EPYC, Intel Xeon).", "single points with a core hole in VASP, in PBEsol, then r²SCAN, then HSE06, 21 runs (263 to 264 atoms): 1,031 to 6,633 s each on 32 vCPUs (AMD EPYC, Intel Xeon).", "single points with a core hole in VASP, in PBEsol, then r²SCAN, 5 runs (263 atoms): 407 to 3,261 s each on 32 vCPUs (AMD EPYC).", "single points with a core hole and no empty bands in VASP, from PBEsol's ground state, in PBEsol, then r²SCAN (263 atoms): 457 s on 32 vCPUs (Intel Xeon)."]}